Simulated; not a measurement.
{"conductor": "Nb (bcc)", "boundary": "Σ55 (756)[11-2] symmetric tilt boundary", "disorientation_deg": 57.6, "series": ["The resistance of grain boundaries in Nb (bcc): symmetric tilt about [11-2]", "The resistance of the Σ55 (756)[11-2] symmetric tilt boundary in cubic conductors"], "method": "Landauer transmission at zero bias between two semi-infinite perfect crystals, from plane-wave PAW DFT in our DFT code, in r²SCAN, PBEsol and LAK (the meta-GGA of Lebeda, Aschebrock and Kümmel), all on one structure. The junction's potential comes from a slab of 158 atoms, with about 15 Å or more of each crystal, k-points that span 38 Å or more, a Gaussian smearing of 0.1 eV and no search for lower electronic states. Each crystal's potential comes from a bulk run of its own. The plane waves fade out smoothly around 330 eV in r²SCAN, 300 eV in PBEsol and 570 eV in LAK. The conductance per area, G, is averaged over the electrons' energies at 300 K, with the atoms at rest, and is summed over 222 inequivalent k-points in r²SCAN, which the program refined. With G₁ and G₂ the perfect crystals' ballistic conductances, the specific resistance is 1/G − (1/G₁ + 1/G₂)/2, a formula that takes the arriving electrons' directions to be randomised. 1 fΩ m² is 10⁻¹⁵ Ω m². In r²SCAN, PBEsol and LAK we left out the program's second self-consistent run, at 300 K and on refined k-points.", "structure_found_by": "The clean boundary is flat, ordered and at 0 K. 3,686 trials on interatomic potentials, ranked by the learned potential PET-MAD, proposed its forms. r²SCAN relaxed the best in a periodic bicrystal, whose boundaries are about 13 Å apart, and this is the lowest that ended soundly, or the simplest that ties with it. It was then set between two perfect crystals at r²SCAN's lattice, which were held at the offset of that bicrystal's grains, and r²SCAN relaxed the 20 Å between them again, in a slab with about 7 Å or more of each.", "tests": "On 15 ordered grain boundaries in 11 conductors, 25 Å of each crystal in the slab changed the resistance by at most 0.5%. Relaxing a region about 10 Å thicker around each of those boundaries changed its resistance by at most 2%. As a second code, SIESTA with TBtrans repeated 200 of our smaller ordered boundaries in PBEsol, on the same structures and by the same formula. Of those, 95 had a guest, and 183 were drawn at random. It gave no result on 2 more. Our DFT code's whole resistance differed from SIESTA's by a median 1.3%, and by at most 20%.", "lab_check": "This method missed its lab check. As a share of what measured polycrystals show for each boundary crossed, which is itself uncertain by up to twofold, the median resistance of clean coincidence boundaries was about 90% in Al, 20% in Cu and 20% in Ni. Against less certain measurements it was about 50% in Au and 80% in Mo. Aluminium's coherent twin resisted 9 times as much as in its one measurement, in each of two programs. Earlier studies by this method missed too, as real boundaries in bulk metals resisted more than the calculated ones.", "doubts": ["Some of these results are doubtful; see the notes after them."], "results": {"r²SCAN": {"specific_resistance_fOhm_m2": 0.496, "conductance_per_fOhm_m2": 0.9709, "perfect_crystal's_ballistic_conductance_per_fOhm_m2": 1.87, "percent_of_channels_reflected": 48.2, "program's_estimate_of_the_k_sum's_error_in_the_conductance_percent": 0.7}, "PBEsol": {"specific_resistance_fOhm_m2": 0.484, "conductance_per_fOhm_m2": 0.988, "perfect_crystal's_ballistic_conductance_per_fOhm_m2": 1.89, "percent_of_channels_reflected": 47.8, "program's_estimate_of_the_k_sum's_error_in_the_conductance_percent": 0.8}, "LAK": {"specific_resistance_fOhm_m2": 0.514, "conductance_per_fOhm_m2": 0.9474, "perfect_crystal's_ballistic_conductance_per_fOhm_m2": 1.85, "percent_of_channels_reflected": 48.7, "program's_estimate_of_the_k_sum's_error_in_the_conductance_percent": 0.7}}, "range_across_methods_as_percent_of_their_mean": 6.0, "resistivity_that_one_such_boundary_across_a_line_every_10_nm_would_add_uOhm_cm": {"r²SCAN": 4.96, "PBEsol": 4.84, "LAK": 5.14}, "copper_calculated_likewise": {"boundary": "Σ5 (210)[001] symmetric tilt boundary", "specific_resistance_fOhm_m2": {"r²SCAN": 0.142, "PBEsol": 0.14, "LAK": 0.146}, "this_boundary's_over_that": {"r²SCAN": 3.5, "PBEsol": 3.5, "LAK": 3.5}}, "the_boundary": {"about": "In r²SCAN, for the clean boundary in the periodic bicrystal. A bond joins atoms within 3.99 Å. An atom is disturbed if its neighbours lie, as a root mean square, over a tenth of the shortest bond from their places in either grain.", "lattice_constants_A": [3.303, 3.303, 3.303], "energy_J_m2": 1.237, "excess_volume_A3_per_A2": 0.11, "repeat's_area_A2": 57.2, "the_boundary's_plane_is": "no mirror or glide plane", "disturbed_atoms_per_nm2": 29.7, "net_bonds_missing_per_nm2": 3.5, "shortest_distances_A": {"bicrystal": {"Nb–Nb": 2.47}, "bulk": {"Nb–Nb": 2.86}}}, "its_electrons": {"method": "r²SCAN", "percent_reflected_at_0.15_eV_below_the_Fermi_level_at_it_and_0.15_eV_above": [51, 48, 47], "least_and_most_Bader_charge_e": {"between_the_crystals": {"Nb": [-0.26, 0.17]}, "in_the_lower_crystal": {"Nb": 0.0}}}, "structure": {"repeat_in_the_plane_A": [[8.0917, 0.0, 0.0], [-1.3486, 7.0722, 0.0]], "lower_crystal": {"fills_the_heights_below_A": 3.518, "vectors_A": [[1.3486, -7.0722, 0.0], [8.0917, 0.0, 0.0], [4.0459, -2.3145, 0.315]], "atoms_A": [["Nb", -0.039, 2.139, 6.51]]}, "atoms_between_A": [["Nb", -0.032, 1.747, 3.673], ["Nb", 2.654, 6.5, 3.994], ["Nb", 6.709, 4.183, 4.29], ["Nb", 2.649, 1.875, 4.62], ["Nb", 5.364, 6.635, 4.918], ["Nb", 1.311, 4.326, 5.251], ["Nb", 5.353, 2.006, 5.56], ["Nb", -0.041, 6.753, 5.869], ["Nb", 4.009, 4.453, 6.197], ["Nb", -0.024, 2.134, 6.525], ["Nb", 2.653, 6.881, 6.839], ["Nb", 6.709, 4.594, 7.129], ["Nb", 2.63, 2.258, 7.456], ["Nb", 5.39, 6.991, 7.782], ["Nb", 1.294, 4.713, 8.107], ["Nb", 5.349, 2.382, 8.308], ["Nb", 1.283, 0.066, 8.737], ["Nb", 4.022, 4.843, 9.029], ["Nb", -0.005, 2.506, 9.38], ["Nb", 3.978, 0.174, 9.634], ["Nb", 6.688, 5.004, 10.065], ["Nb", 2.597, 2.654, 10.309], ["Nb", 6.777, 0.332, 10.646], ["Nb", 1.32, 5.111, 10.888], ["Nb", 5.314, 2.688, 10.907], ["Nb", 1.274, 0.491, 11.752], ["Nb", 4.089, 5.29, 11.913], ["Nb", -0.008, 3.017, 12.119], ["Nb", 4.026, 0.615, 12.309], ["Nb", 5.433, 3.262, 13.318], ["Nb", 2.691, 3.06, 13.431], ["Nb", 1.407, 5.521, 13.488], ["Nb", 6.74, 0.848, 13.497], ["Nb", 6.759, 5.656, 13.916], ["Nb", 4.079, 0.847, 14.836], ["Nb", -0.001, 3.217, 14.855], ["Nb", 4.114, 5.505, 14.985], ["Nb", 1.33, 0.753, 15.228], ["Nb", 5.426, 3.119, 15.896], ["Nb", 1.336, 5.418, 16.106], ["Nb", 6.83, 0.647, 16.347], ["Nb", 2.701, 2.981, 16.628], ["Nb", 6.754, 5.329, 17.008], ["Nb", 4.063, 0.528, 17.41], ["Nb", 0.056, 2.851, 17.634], ["Nb", 4.087, 5.179, 17.952], ["Nb", 1.352, 0.414, 18.264], ["Nb", 5.42, 2.756, 18.619], ["Nb", 1.381, 5.038, 18.882], ["Nb", 6.799, 0.293, 19.204], ["Nb", 2.72, 2.614, 19.521], ["Nb", 6.776, 4.933, 19.863], ["Nb", 4.073, 0.166, 20.151], ["Nb", 0.047, 2.487, 20.467], ["Nb", 4.088, 4.803, 20.793], ["Nb", 1.378, 0.037, 21.116], ["Nb", 5.43, 2.361, 21.42], ["Nb", 1.39, 4.672, 21.746], ["Nb", 5.436, 6.988, 22.064], ["Nb", 2.734, 2.217, 22.372], ["Nb", 6.777, 4.534, 22.687], ["Nb", 2.74, 6.86, 22.991]], "upper_crystal": {"fills_the_heights_above_A": 23.152, "vectors_A": [[-1.3486, 7.0722, 0.0], [-8.0917, 0.0, 0.0], [-4.0459, 2.3145, 0.315]], "atoms_A": [["Nb", 6.783, 4.934, 19.845]]}}, "notes_on_the_results": {"doubts": ["In the transmission's longer slab r²SCAN leaves a force of 0.12 eV/Å on a relaxed atom."]}, "run_times": ["r²SCAN relaxation between two leads, in our DFT code (106 atoms): 13 s on one H100.", "r²SCAN transmission in our DFT code (158 atoms): 163 s on one H100.", "PBEsol transmission in our DFT code (158 atoms): 142 s on one H100.", "LAK transmission in our DFT code (158 atoms): 147 s on one H100."]}